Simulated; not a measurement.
{"material": "amorphous Mg₀.₅Si₀.₅O₀.₉₁N₀.₃₉ on GaN", "family": "amorphous insulators on GaN and silicon carbide", "design": {"channel": "GaN", "host": "Mg", "guest": "Si", "share": 0.5, "nitrogen": 0.3}, "what": "band alignment of amorphous Mg₀.₅Si₀.₅O₀.₉₁N₀.₃₉ on GaN(0001)", "method": "The line-up is the mean of 10 stacks in r²SCAN, and the insulator's edges are the median of 6 vibrating cells in dielectric-dependent PBE0. All were quenched with the learned potential PET-MAD. The channel's edges are HSE06's, with spin–orbit coupling. The code is our DFT code, but for the channel's lattice and spin–orbit shift and the permittivity, which are VASP's. The interfaces are abrupt, with no interlayer. A stack has a gap if r²SCAN gives it over 0.3 eV at its one k-point. The others are averaged in, and the barriers are unsound if they are the majority. The optical permittivity is from r²SCAN in VASP.", "check_against_measurements": {"summary": "Barriers for holes were compared with 18 photoemission values from three groups, mostly of simple oxides on GaN. A change of insulator within one group's values was 0.63 eV off, against 1.03 eV for predicting no change, but among the metal oxides alone it was hardly better than predicting no change. Barriers for electrons failed the same check (1.6 eV off, no better than no change), and oxynitrides, the interface's own dipole and the other properties are unchecked.", "properties": {"barrier for holes": {"bar": "missed, with an error in a change of 0.63 eV, where 0.5 was allowed and predicting no change gives 1.03", "least_change_taken_as_resolved": "0.65 eV"}}, "failed": {"barrier for electrons": "an error in a change of 1.63 eV, against a bar of 0.50 and 1.60 for predicting no change"}}, "known_limit": "Against 12 measured cases on GaN and SiC, ten of this method's conduction edges were within about 0.8 eV, as often high as low. MgO's was about 3 eV too low, and that of an oxide of Al and Ti 1.5 eV too high. So a change in the barrier for electrons between insulators was no better than predicting none.", "caveats": ["By our own rule, a cell is partly crystallised if its cations' strongest Bragg peak is over half a perfect crystal's. Glassy ones have 0.15 to 0.4 of it, and some lie between.", "The hybrid's gaps of these glasses can miss those of real films by about 2 eV either way. Silica's is 9.9 eV against a measured 8.9 (Afanas'ev and Stesmans, 2000), and MgO's barriers on GaN are 2.3 eV for holes and 0.1 for electrons, against a measured 1.2 and 2.8 (Supardan and colleagues, 2019)."], "why_null": "On GaN, this method put the conduction edge about 3 eV too low for MgO, and 1.5 eV too high for an oxide of Al and Ti, so it gives no barrier for electrons for insulators like those.", "against_photoemission": "This very pair wasn't compared. In the check's MgO on GaN, the insulator's conduction edge over the channel's valence edge is 2.91 eV below one group's measured value, and the barrier for holes is 1.12 eV above one group's measured value. In the check's SiO₂ on GaN, the barrier for holes is within 0.1 eV of the median of 2 series of measurements (whose values span 1.2 eV). Nitrogen moves the valence edge, and this design may miss by another amount.", "percent_of_stacks_with_a_gap": 100.0, "channel_gap_ev": 3.154, "values": {"electron_barrier_ev": null, "hole_barrier_ev": 0.317, "insulator_gap_ev": 5.693, "density_g_cm3": 2.717, "optical_permittivity": 2.877}, "standard_errors_of_sampling": {"electron_barrier_ev": null, "hole_barrier_ev": 0.133, "insulator_gap_ev": 0.101, "density_g_cm3": 0.012, "optical_permittivity": 0.011}, "partly_crystallised_but_counted_with_the_rest": {"stacks": "0 of 10", "cells_of_the_glass": "0 of 6"}, "definitions": "The barrier for holes is the channel's valence edge less the insulator's, and that for electrons is the insulator's conduction edge less the channel's. By our own rule, the glass's valence edge passes over one filled level for every 20 anions, which in oxides usually puts it 0.2 to 0.7 eV under the highest, and with nitrogen can put it further. Its conduction edge passes over up to as many empty levels that are spread over fewer than ten atoms.", "run_times": ["r²SCAN and HSE06 on the channel's crystal in our DFT code (4 atoms): 11 s on 16 vCPUs (Intel Xeon).", "melt, quench and vibrations of the glass with PET-MAD, 6 runs (129 atoms): 1,989 to 4,084 s each on 4 vCPUs (AMD EPYC).", "r²SCAN relaxation of the glass in our DFT code, 6 runs (129 atoms): 101 to 520 s each on 16 vCPUs (AMD EPYC, Intel Xeon).", "levels of the glass in our DFT code, once with HSE06 and twice with dielectric-dependent PBE0, 6 runs (129 atoms): 189 to 385 s each on 16 vCPUs (AMD EPYC, Intel Xeon).", "melt and quench of the insulator on the channel with PET-MAD, 10 runs (314 atoms): 998 to 2,123 s each on 16 vCPUs (AMD EPYC, Intel Xeon).", "r²SCAN relaxation of the stack in our DFT code, 10 runs (404 atoms): 343 to 2,618 s each on 16 vCPUs (AMD EPYC, Intel Xeon)."]}